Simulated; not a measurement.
{"formula": "La2AgP2O", "space_group": "C2/m", "property": "Seebeck coefficient against doping and temperature", "of": {"carriers": "electrons"}, "method": {"name": "Boltzmann equation at a constant relaxation time, on HSE06's bands with spin–orbit coupling, as our own script fitted them to its levels and r²SCAN's", "program": "The DFT code and BoltzTraP2 26.3.1", "known_error": "In our tests on 16 doped crystals with gaps under 1 eV in r²SCAN, it missed 66 measured coefficients by 20 μV/K in the median, and nine in ten by under 70."}, "notes": ["BoltzTraP2 interpolated the bands from 346 k-points that symmetry leaves distinct, and misses further points near the edges by about 1 meV.", "Each mass is that of one parabolic band with as many electrons and the same conductivity or Seebeck coefficient. Those are of the electrons alone, and count the undoped crystal's own among them.", "The values without an axis are for grains of all orientations side by side. In so low a symmetry the axes are the conductivity's principal ones, which are found anew at each doping and temperature.", "While one sign of carrier conducts, the coefficient depends on how the relaxation time changes with energy, and not on its length. The second set of values has scattering in proportion to the density of states, which in doped crystals missed measurements by more, nearly always falling short, and sometimes had the wrong sign.", "The highest power factor is sought among the dopings of 10¹⁷ to 10²¹ per cm³ that give the coefficient the carriers' own sign, and leave the Fermi level within 0.5 eV of the gap.", "Doping only moves the Fermi level in the static crystal's bands, which is crude at 10²¹ per cm³. Phonon drag and polarons are left out, and whether the crystal can be so doped or so heated isn't calculated.", "The remaining notes are on the crystal's structure and ground state.", "r²SCAN puts Cu's and Ag's filled d levels too high, so such a compound's gap is typically 0.6 to 1.1 eV too narrow, and can close."], "caution": "Some of these results are doubtful; see the notes after them.", "structure": {"cell": {"a": 15.312, "b": 4.34, "c": 10.157, "beta": 131.01}, "sites": [["La", "4i", 0.1339, 0, 0.3119], ["La", "4i", 0.1726, 0, 0.7307], ["Ag", "4i", 0.4109, 0, 0.1223], ["P", "4i", 0.1517, 0, 0.0312], ["P", "4i", 0.454, 0, 0.55], ["O", "4i", 0.278, 0, 0.6286]], "relaxed_in": "r²SCAN", "starting_structure": "a calculated one, made by putting other elements into a structure from the Materials Project or the Crystallography Open Database and relaxing it with the learned potential PET-OMat"}, "values": {"net_doping_per_cm3": [1e+18, 1e+19, 1e+20, 1e+21], "seebeck_coefficient_microvolt_per_K": {"300 K": [-459, -265, -102, -21], "600 K": [-481, -354, -170, -46], "900 K": [-61, -329, -215, -70]}, "seebeck_coefficient_with_scattering_by_density_of_states_microvolt_per_K": {"300 K": [-398, -206, -61, 13], "600 K": [-425, -296, -119, 3], "900 K": [-19, -270, -161, -13]}, "seebeck_coefficient_by_axis_microvolt_per_K": {"best conducting": {"300 K": [-451, -257, -93, -26], "600 K": [-504, -341, -155, -55], "900 K": [56, -347, -196, -80]}, "second": {"300 K": [-475, -281, -116, -8], "600 K": [-454, -375, -190, -23], "900 K": [-198, -308, -236, -42]}, "third": {"300 K": [-453, -259, -96, -52], "600 K": [-444, -346, -164, -104], "900 K": [-102, -319, -229, -142]}}, "conductivity_over_relaxation_time_1e18_per_ohm_m_s": {"300 K": [0.072, 0.71, 5.9, 31], "600 K": [0.064, 0.57, 5.2, 30], "900 K": [0.29, 0.56, 4.5, 29]}, "conductivity_over_relaxation_time_by_axis_1e18_per_ohm_m_s": {"best conducting": {"300 K": [0.13, 1.3, 10, 50], "600 K": [0.11, 0.98, 8.5, 48], "900 K": [0.45, 0.85, 6.9, 45]}, "second": {"300 K": [0.067, 0.67, 6.4, 38], "600 K": [0.073, 0.63, 6.1, 36], "900 K": [0.36, 0.71, 5.7, 34]}, "third": {"300 K": [0.015, 0.15, 1.2, 5.4], "600 K": [0.013, 0.11, 1.0, 6.4], "900 K": [0.062, 0.11, 0.89, 7.3]}}, "undoped_seebeck_coefficient_microvolt_per_K": {"300 K": -129, "600 K": -18, "900 K": 11}, "undoped_seebeck_coefficient_with_scattering_by_density_of_states_microvolt_per_K": {"300 K": -195, "600 K": 4, "900 K": 45}, "undoped_seebeck_coefficient_by_axis_microvolt_per_K": {"best conducting": {"300 K": -510, "600 K": 167, "900 K": 128}, "second": {"300 K": 268, "600 K": -228, "900 K": -132}, "third": {"300 K": -138, "600 K": -64, "900 K": -69}}, "undoped_conductivity_over_relaxation_time_1e18_per_ohm_m_s": {"300 K": 4.4e-05, "600 K": 0.028, "900 K": 0.29}, "undoped_conductivity_over_relaxation_time_by_axis_1e18_per_ohm_m_s": {"best conducting": {"300 K": 6.2e-05, "600 K": 0.041, "900 K": 0.46}, "second": {"300 K": 6e-05, "600 K": 0.035, "900 K": 0.34}, "third": {"300 K": 1.1e-05, "600 K": 0.0063, "900 K": 0.06}}, "undoped_carriers_of_each_sign_per_cm3": {"300 K": 340000000000000.0, "600 K": 2.4e+17, "900 K": 2.9e+18}, "fermi_level_above_the_conduction_band_bottom_eV": {"300 K": [-0.07, -0.01, 0.08, 0.35], "600 K": [-0.21, -0.09, 0.05, 0.34], "900 K": [-0.27, -0.18, 0.01, 0.32]}, "conductivity_mass_in_electron_masses": {"300 K": [0.39, 0.4, 0.47, 0.91], "600 K": [0.49, 0.49, 0.54, 0.93], "900 K": [0.58, 0.59, 0.63, 0.98]}, "seebeck_mass_in_electron_masses": {"300 K": [0.76, 0.77, 0.79, 0.68], "600 K": [0.78, 0.78, 0.79, 0.77], "900 K": [0.79, 0.79, 0.79, 0.81]}, "highest_power_factor_over_relaxation_time_1e10_W_per_m_K2_s": {"300 K": 6.7, "600 K": 15, "900 K": 22}, "doping_at_that_power_factor_per_cm3": {"300 K": 5e+19, "600 K": 1e+20, "900 K": 2e+20}, "seebeck_coefficient_at_that_power_factor_microvolt_per_K": {"300 K": -149, "600 K": -158, "900 K": -164}, "gap_of_these_bands_eV": 0.57}, "ground_state": {"method": "r²SCAN", "program": "dft", "energy_above_hull_meV_per_atom": 6, "magnetic_order": "none"}, "notes_on_the_results": {"notes": ["The bands are r²SCAN's, corrected by a fit to HSE06's own levels at 41 k-points. Near the edges the fit misses a point that is left out of it by about 3 meV, on average.", "The bands have a gap of 0.57 eV, against a gap of 0.35 eV in r²SCAN with spin–orbit coupling. HSE06 was made self-consistent on a thin k-mesh, which can widen a narrow gap by about 0.05 eV. HSE06 places f bands only roughly, so these results would be unreliable if the narrow f bands of La lay near a band edge, which this calculation doesn't tell.", "Within 0.3 eV of their bottom, the conduction bands have minima at a point near k = (0.48, 0, −0.36) (2 valleys). Here k is in the reciprocal axes of the conventional cell. Valleys with a barrier of under 15 meV between them count as one.", "The undoped crystal's own electrons and holes change the coefficient by 10 μV/K or more up to 10¹⁸ per cm³ at 600 K and up to 10¹⁹ at 900 K, and the second set's often at heavier doping and lower temperature too. Those values hang on the gap, and on giving electrons and holes the same relaxation time.", "The undoped values hang on the gap, and the coefficient above all on the assumption that electrons and holes have the same relaxation time. At 600 K the two sets disagree even in its sign, so the bands alone don't settle it. At 300 K they hold only for a perfect crystal, since a real one's defects can outnumber so few carriers. At 300 K the coefficient can be tens of μV/K off, since the sums count no state over 18 kT from the Fermi level."]}, "run_times": {"this_property": ["r²SCAN+SOC single point with band energies, 7 runs (12 atoms, 81 k-points): from 17 s (bands at 12 k-points) to 77 s (bands at 124 k-points) on 16 vCPUs (Intel Xeon), summing to 4.8 min.", "Gaussian-process model of a hybrid's correction to the bands, 3 runs: 1 s each on 4 vCPUs (AMD EPYC), summing to 3 s.", "HSE06+SOC single point with band energies, 2 runs (12 atoms, 24 k-points, light settings): 74 s (bands at 12 k-points) and 1.7 min (bands at 18 k-points) on 16 vCPUs (AMD EPYC).", "BoltzTraP2, band interpolation and Boltzmann transport (12 atoms, 7 bands, 346 irreducible k-points): 12 s on 4 vCPUs (AMD EPYC).", "BoltzTraP2, band interpolation and search for valleys (12 atoms, 7 bands, 346 irreducible k-points): 9 s on 4 vCPUs (AMD EPYC).", "Together these used 2.1 vCPU-hours."]}}